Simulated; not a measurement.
{"formula": "KLiO", "space_group": "Cmce", "property": "spin–orbit splittings at the band edges", "method": {"name": "r²SCAN with spin–orbit coupling", "program": "dft", "known_error": "In our tests on 11 semiconductors with no atom heavier than tellurium, r²SCAN's split-off energies were typically 5% under the measured ones (in Carrier and Wei, arXiv:cond-mat/0403409), while its gaps are usually too narrow, and its spin splittings have had only one test against measurement (Sakano et al., arXiv:1205.3005)."}, "notes": ["The bands, and so the gap, were made self-consistent with spin–orbit coupling, with no atom moved.", "The crystal has an inversion, which with time reversal keeps every level twofold, so no band's spins are split.", "The remaining notes are on the crystal's structure and ground state.", "The gap in r²SCAN is typically 20 to 30% too narrow, by our tests."], "structure": {"cell": {"a": 8.586, "b": 6.357, "c": 6.392}, "sites": [["K", "8d", 0.1771, 0, 0], ["Li", "8f", 0, 0.1249, 0.3739], ["O", "8f", 0, 0.1699, 0.6668]], "relaxed_in": "r²SCAN", "starting_structure": "a calculated one from the Materials Project"}, "values": {"r²SCAN_gap_without_the_coupling_eV": 3.25, "r²SCAN_gap_with_the_coupling_eV": 3.24, "valence_top_at": "Γ", "conduction_bottom_at": "Γ", "valence_spin_splitting_meV": 0, "valence_spin_splitting_coefficient_α_eV_Å": 0, "conduction_spin_splitting_meV": 0, "conduction_spin_splitting_coefficient_α_eV_Å": 0}, "ground_state": {"method": "r²SCAN", "program": "dft", "energy_above_hull_meV_per_atom": 8, "magnetic_order": "none"}, "notes_on_the_results": {"notes": ["Without the coupling, neither edge is a threefold level that lies clear of the other bands, so no split-off energy is given."]}, "run_times": {"this_property": ["r²SCAN+SOC single point with band energies (12 atoms, 60 k-points, with a search for the band edges over many further k-points): 10 s on 16 vCPUs (AMD EPYC)."]}}